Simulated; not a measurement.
{"formula": "Dy3Ni7B2", "space_group": "P6_3/mmc", "property": "Bader charges", "method": {"name": "r²SCAN, with Bader's analysis of the density", "program": "our DFT code", "known_error": "In our tests on ten compounds of lanthanides with 4f in the core, our DFT code's charge on the lanthanide was 0.03 to 0.08 e higher than VASP's, and no other element's differed by more."}, "notes": ["Sites are numbered by element in the order of the structure's list, and are given only where an element's atoms differ by 0.05 e or more.", "A Bader charge is not an oxidation state: in a salt it's usually smaller, and in an alloy it also counts how the atoms share the space.", "Our own script averages the atoms' charges, and gives any maximum of the density on a bond between two like atoms of a non-metal or metalloid to those atoms.", "Electrons between the atoms, as in an electride, count as an atom's unless the density has a maximum there.", "The remaining notes are on the crystal's structure and ground state.", "Dy is calculated as trivalent, with its 4f electrons held in the core, so their moment and levels are left out. Its PAW file is pslibrary's, regenerated with an added f projector that was set by agreement with VASP."], "structure": {"cell": {"a": 5.037, "c": 14.151}, "sites": [["Dy", "2c", "1/3", "2/3", 0.25], ["Dy", "4f", "1/3", "2/3", 0.0318], ["Ni", "2a", 0, 0, 0], ["Ni", "12k", 0.1654, 0.3308, 0.6492], ["B", "2b", 0, 0, 0.25], ["B", "2d", "1/3", "2/3", 0.75]], "relaxed_in": "r²SCAN", "starting_structure": "a measured one from the Crystallography Open Database"}, "values": {"mean_charges_e": {"Dy": 1.4, "Ni": -0.5, "B": -0.35}, "charges_of_unlike_sites_e": {"Dy1": 1.53, "Dy2": 1.34, "Ni1": -0.69, "Ni2": -0.47}, "mean_basin_volumes_Å3": {"Dy": 15.2, "Ni": 13.4, "B": 8.0}}, "ground_state": {"method": "r²SCAN", "program": "our DFT code", "energy_above_hull_meV_per_atom": 0, "magnetic_order_without_4f_moments": "none"}, "run_times": {"this_property": ["Our DFT code, r²SCAN single point with Bader charges (24 atoms, 400 k-points): 39 s on 16 vCPUs (AMD EPYC)."]}}